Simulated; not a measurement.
{"formula": "CaMg14NiO16", "space_group": "Pmmm", "property": "lattice thermal conductivity", "of": {"temperature_K": 300}, "method": {"name": "the phonons' Boltzmann equation with three-phonon, four-phonon and isotope scattering but none by spins, and wave-like tunnelling between branches, on forces from r²SCAN+U", "program": "The DFT code, phono3py 4.13 and FourPhonon 1.3, with our own scripts for the force constants", "known_error": "In our test of r²SCAN near 300 K on 44 crystals that are bonded in three dimensions, it lay typically 13% above single crystals' measured values and 50% above polycrystals', and one in ten was off by a factor of 2. None of those was a metal or a magnet, or held hydrogen."}, "notes": ["Ca and Mg are ordered here on sites with like surroundings, over which a real sample may mix them at random. The conductivity is the ordered model's. Scattering by disorder is left out, so the disordered alloy's may be several times lower, above all where it mixes unlike masses.", "The conductivity is a mean over directions, for the perfect lattice as it is at 0 K, whether or not that survives to this temperature.", "The force constants were fitted to the forces in 22 randomly displaced supercells, with Born charges found by perturbation theory with PBEsol+U, on the crystal as relaxed in that, with a U of 6.2 eV on Ni.", "The forces are those of the antiferromagnetic state that was calculated, at 0 K. Heat that the spins carry is left out, and so is their scattering of phonons. That scattering would lower the lattice's part, above all where the spins are disordered. In our test at 300 K, MnF₂, MnO and MnTe, and NiO and Fe₂O₃ with a U, came out at 0.7 to 1.4 times their measured conductivities, but Cr₂O₃ at 3.4 times.", "The strongest bonds set the cubic forces' share, which says little of a loosely held atom.", "The carriers' medians are weighted by the heat that each mode carries, and that of the free path needn't be the product of the other two. These medians follow whichever modes still carry the heat, so more scattering can raise them.", "Branches are counted from the lowest at each wavevector.", "The phonons' mesh has 175 wavevectors, and a listed mode's share of the heat is that of all its equivalent wavevectors together. The modes nearest Γ also stand for the longer waves that the mesh misses, so their shares, and those of the lowest frequencies, depend on the mesh.", "Tunnelling between branches is in the conductivity, and is left out of the shares of the heat and of the medians.", "This cell is nearly made up of copies of a smaller one, whose branches it folds together, so tunnelling's share isn't settled. In our test, on structures that a learned potential relaxed and with its forces, practically pure MgO, Si and AlN in cells of 16 to 64 atoms got 11 to 25% less conductivity than in their own cells, and up to 22% of it counted as tunnelling, against under 1%.", "An element's sites are numbered in the order in which the structure lists them.", "The heat capacity and the diffusivity too are the vibrations' alone.", "Wavevectors q are in the reciprocal axes of the conventional cell.", "The remaining notes are on the crystal's structure and ground state.", "In our tests on oxides of divalent Mn or Ni, the gap in r²SCAN with a U was mostly too narrow, by up to 1.8 eV.", "r²SCAN+U can choose the wrong magnetic order, or give one to a crystal that really has none."], "structure": {"cell": {"a": 4.269, "b": 8.483, "c": 8.49}, "sites": [["Ca", "1a", 0, 0, 0], ["Mg", "1c", 0, 0, 0.5], ["Mg", "1g", 0, 0.5, 0.5], ["Mg", "2o", 0.5, 0.2567, 0], ["Mg", "2p", 0.5, 0.251, 0.5], ["Mg", "2s", 0.5, 0, 0.2556], ["Mg", "2t", 0.5, 0.5, 0.2494], ["Mg", "4u", 0, 0.2538, 0.2529], ["Ni", "1e", 0, 0.5, 0], ["O", "1b", 0.5, 0, 0], ["O", "1d", 0.5, 0, 0.5], ["O", "1f", 0.5, 0.5, 0], ["O", "1h", 0.5, 0.5, 0.5], ["O", "2m", 0, 0.2627, 0], ["O", "2n", 0, 0.2528, 0.5], ["O", "2q", 0, 0, 0.2637], ["O", "2r", 0, 0.5, 0.2537], ["O", "4v", 0.5, 0.2504, 0.2496]], "relaxed_in": "r²SCAN+U (U = 2.4 eV on Ni)", "starting_structure": "a calculated one from the Materials Project"}, "values": {"conductivity_W_per_m_K": 23, "conductivity_by_axis_W_per_m_K": {"a": 23, "b": 23, "c": 24}, "isotopically_pure_conductivity_W_per_m_K": 24, "conductivity_in_100_nm_grains_W_per_m_K": 10, "conductivity_by_axis_within_one_100_nm_grain_W_per_m_K": {"a": 11, "b": 9.8, "c": 10}, "frequency_below_which_heat_is_carried_in_100_nm_grains_cm-1": {"50%": 147, "90%": 349}, "percent_of_heat_by_the_lowest_three_branches_in_100_nm_grains": 52, "lattice_thermal_diffusivity_mm2_per_s": 7.1, "isochoric_heat_capacity_MJ_per_m3_K": 3.25, "heat_carriers": {"median_free_path_nm": 190, "median_speed_km_per_s": 5.8, "median_lifetime_ps": 35, "percent_of_heat_capacity_that_carries_half_the_heat": 0.23}, "frequency_below_which_heat_is_carried_cm-1": {"50%": 85, "90%": 249}, "percent_of_heat_by_frequency_cm-1": {"0 to 50": 22, "50 to 100": 34, "100 to 150": 21, "150 to 200": 10, "200 to 250": 4, "250 to 300": 3, "300 to 350": 2, "over 350": 4}, "percent_of_heat_by_branch": {"1": 23, "2": 45, "3": 9, "4": 5, "5": 3, "6": 1, "7 to 96": 15}, "modes_that_carry_the_most_heat": [{"branch": 1, "at": "q = (0, 0, 1/5)", "equivalent_wavevectors": 2, "frequency_cm-1": 47, "speed_km_per_s": 6.0, "lifetime_ps": 160, "percent_of_heat": 6.1}, {"branch": 2, "at": "q = (0, 1/5, 1/5)", "equivalent_wavevectors": 4, "frequency_cm-1": 67, "speed_km_per_s": 6.0, "lifetime_ps": 82, "percent_of_heat": 5.8}, {"branch": 2, "at": "q = (0, 1/5, 0)", "equivalent_wavevectors": 2, "frequency_cm-1": 48, "speed_km_per_s": 6.0, "lifetime_ps": 150, "percent_of_heat": 5.6}, {"branch": 2, "at": "q = (0, 0, 1/5)", "equivalent_wavevectors": 2, "frequency_cm-1": 48, "speed_km_per_s": 6.0, "lifetime_ps": 140, "percent_of_heat": 5.3}, {"branch": 1, "at": "q = (0, 1/5, 0)", "equivalent_wavevectors": 2, "frequency_cm-1": 48, "speed_km_per_s": 6.0, "lifetime_ps": 140, "percent_of_heat": 5.2}, {"branch": 1, "at": "q = (1/7, 0, 0)", "equivalent_wavevectors": 2, "frequency_cm-1": 66, "speed_km_per_s": 5.8, "lifetime_ps": 92, "percent_of_heat": 5.1}, {"branch": 2, "at": "q = (1/7, 0, 0)", "equivalent_wavevectors": 2, "frequency_cm-1": 68, "speed_km_per_s": 5.8, "lifetime_ps": 85, "percent_of_heat": 4.9}, {"branch": 2, "at": "q = (1/7, 0, 1/5)", "equivalent_wavevectors": 4, "frequency_cm-1": 82, "speed_km_per_s": 5.9, "lifetime_ps": 54, "percent_of_heat": 4.7}], "heat_capacity_weighted_anharmonic_linewidth_percent_of_frequency": 1.0, "cubic_forces_at_classical_thermal_displacements_percent_of_harmonic": 12, "four_phonon_percent_of_heat_carrying_phonons_scattering": 4, "tunnelling_percent_of_conductivity": null}, "ground_state": {"method": "r²SCAN+U", "program": "dft", "energy_above_hull_meV_per_atom": 37, "magnetic_order": "antiferromagnetic"}, "notes_on_the_results": {"notes": ["The conductivity would be 5% higher without four-phonon scattering, and unchanged in the relaxation-time approximation.", "Our own correction for the longest sound waves, which phono3py's mesh samples poorly, gives 19% of the conductivity.", "The grains' walls are taken to scatter every phonon. The conductivity in grains includes 1.3 W/(m K) of tunnelling, which was calculated again with the walls' scattering added to the modes' widths. The values by axis within one grain include tunnelling.", "Tunnelling isn't calculated again for the mean values without four-phonon scattering and with one isotope of each element, but is held at 1.3 W/(m K).", "By the fitted force constants, the lowest optical mode at Γ is 180 cm⁻¹, moving the atoms mostly along c, with 54% of its kinetic energy on Ni, 20% on Mg, 14% on Ca and 12% on O; and the lowest mode of the waves that double the cell, at q = (0, 1/2, 0), is 111 cm⁻¹, moving the atoms mostly along c, with 44% of its kinetic energy on Mg (13% on Mg6 and 12% on Mg7), 31% on O and 25% on Ni. A mode can be low because its atoms are heavy, so these shares needn't show which atom is held most loosely.", "A separate calculation of its harmonic spectrum, by frozen waves, found no imaginary mode at its own wavevectors."]}, "run_times": {"this_property": ["Drawing of randomly displaced supercells: 6 s on 4 vCPUs (AMD EPYC).", "r²SCAN+U single point, 26 runs (spin-polarised): from 24 s (192 atoms, 2 k-points) to 2.1 min (320 atoms, 2 k-points) on 16 vCPUs, summing to 34 min.", "PBEsol+U single point, 2 runs (64 atoms, spin-polarised): 15 s (16 k-points) and 29 s (72 k-points) on 16 vCPUs (AMD EPYC).", "PBEsol+U relaxation (64 atoms, 16 k-points, spin-polarised, 5 steps): 22 s on 16 vCPUs (AMD EPYC).", "PBEsol+U single point with band energies, 3 runs (64 atoms, 72 k-points, spin-polarised): from 30 s (bands at 10 k-points) to 78 s (bands at 48 k-points) on 16 vCPUs (AMD EPYC), summing to 2.4 min.", "PBEsol+U DFPT permittivity and Born charges with their ground state (64 atoms, 16 k-points, further k-points of its own for the field's response, spin-polarised): 65 s on 16 vCPUs (AMD EPYC).", "phono3py and FourPhonon, phonon Boltzmann transport with three-phonon scattering and randomly sampled four-phonon processes, after a fit of force constants to given forces (32 atoms, 175 three-phonon q-points): 8.4 min on 16 vCPUs (AMD EPYC).", "Together these used 12 vCPU-hours."]}}